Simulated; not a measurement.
{"formula": "NaAg2IrCl6", "space_group": "R-3", "property": "Bader charges", "method": {"name": "r²SCAN, with Bader's analysis of the density", "program": "our DFT code", "known_error": "In our tests on over 100 crystals, our DFT code's and VASP's mean charges of an element differed by 0.01 e in the median, and by about 0.3 e at most, in perchlorates, where our DFT code's match a calculation with all the electrons."}, "notes": ["A Bader charge is not an oxidation state: in a salt it's usually smaller, and in an alloy it also counts how the atoms share the space.", "Our own script averages the atoms' charges, and gives any maximum of the density on a bond between two like atoms of a non-metal or metalloid to those atoms.", "The values leave out spin–orbit coupling.", "The remaining notes are on the crystal's structure and ground state.", "r²SCAN puts Cu's and Ag's filled d levels too high, so such a compound's gap is typically 1 to 2 eV too narrow, and can close."], "structure": {"cell": {"a": 6.692, "c": 17.795}, "sites": [["Na", "3a", 0, 0, 0], ["Ag", "6c", 0, 0, 0.2013], ["Ir", "3b", 0, 0, 0.5], ["Cl", "18f", 0.0239, 0.3001, 0.5756]], "relaxed_in": "r²SCAN", "starting_structure": "a calculated one from the Alexandria database"}, "values": {"mean_charges_e": {"Na": 0.89, "Ag": 0.6, "Ir": 1.08, "Cl": -0.53}, "mean_basin_volumes_Å3": {"Na": 9.4, "Ag": 21.4, "Ir": 14.8, "Cl": 27.2}}, "ground_state": {"method": "r²SCAN", "program": "our DFT code", "energy_above_hull_meV_per_atom": 22, "magnetic_order": "none"}, "run_times": {"this_property": ["Our DFT code, r²SCAN single point with Bader charges (10 atoms, 6×6×6 k-mesh): 23 s on 4 vCPUs (Intel Xeon)."]}}